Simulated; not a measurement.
{"formula": "RbSc(SeO3)2", "space_group": "P6_3mc", "property": "the gap and the moments in a hybrid functional", "method": {"name": "a hybrid functional, starting from the crystal as relaxed in r²SCAN", "program": "dft", "settings": {"hybrid": "B3LYP"}, "run_in": "B3LYP", "as_run": ["The DFT code calculated the crystal as relaxed in r²SCAN, with no atom moved, in B3LYP, which has 20% exact exchange at every range, with parameters fitted to molecules."], "in_general": "Bands and any moments are made self-consistent in the hybrid from the ground state's magnetic order, with atoms held and without spin–orbit coupling. The less a crystal screens, the more exact exchange it needs. In our tests against 125 nonmagnetic solids' measured gaps, HSE06 was mostly nearer where PBE0 gave under 5 eV, which averaged 0.5 too wide. PBE0 was nearer above. Beyond 6.5 eV both fell short. The DFT code gives the levels and the moments, and our own scripts find the band edges among them."}, "notes": ["The DFT code calculated the crystal as relaxed in r²SCAN, with no atom moved, in B3LYP, which has 20% exact exchange at every range, with parameters fitted to molecules."], "values": {"band_gap_by_B3LYP_in_eV": 6.22}, "structure": {"cell": {"a": 5.622, "c": 12.263}, "sites": [["Rb", "2b", "1/3", "2/3", 0], ["Sc", "2b", "1/3", "2/3", 0.3092], ["Se", "2a", 0, 0, 0.3441], ["Se", "2b", "1/3", "2/3", 0.6527], ["O", "6c", 0.1559, 0.8441, 0.4084], ["O", "6c", 0.4904, 0.5096, 0.7119]], "relaxed_in": "r²SCAN", "starting_structure": "a measured one from the Crystallography Open Database"}, "notes_on_the_results": {"notes": ["Band gap (B3LYP): 6.22 eV, indirect, from a point near k = (0.12, 0, 0) to Γ. At their nearest, the two edges' k-points lie 0.16 Å⁻¹ apart. The least direct gap is 6.23 eV, at Γ. r²SCAN's own gap is 4.72 eV, and its least direct gap is 4.73 eV. Here k is in the reciprocal axes of the conventional cell."]}, "run_times": {"this_calculation": ["B3LYP single point with band energies (20 atoms, 32 k-points, bands at 3 k-points): 30 s on 16 vCPUs (AMD EPYC)."]}}